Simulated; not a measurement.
{"formula": "YAu3", "space_group": "Fm-3m", "property": "orbital make-up of the electronic states", "method": {"name": "r²SCAN, with Löwdin's projections of the states", "program": "our DFT code", "known_error": "In our tests on 61 crystals, our DFT code and VASP agreed within 0.05 eV on a centre and 1 point on a share nine times in ten, but another choice of orbitals often changes a share by 10 to 60% of itself, and typically moves a centre by 0.1 eV, or by 0.3 for an early metal's d and 0.7 for a metal's p."}, "notes": ["Our DFT code projects the states on free atoms' orbitals, made orthogonal by Löwdin's method, and our own script averages over energy, so counts and shares are approximate.", "A shell's centre is the mean energy of the middle 80% of its filled states, over all its element's atoms, and its marks are the means around their 10% and 90% points. Its count includes its share of the bonds, so a formally empty shell has one too.", "Energies are from the Fermi level, and states are counted down to −12 eV, or −17 for Y 4d. A shell may have gaps between its marks, so its centre is a mean and needn't be a level. Weight in a distant band can pull a mark far out, and the centre too.", "Densities of states are of both spins, and are converged to about 5%, except beside narrow peaks and in dips. Those at the Fermi level are averaged over about 0.1 eV, so beside a steep edge they take in its tail.", "The d shell of Y is wide enough to take in part of the neighbours' states, so its weight in the filled states and at the Fermi level can be too high.", "These states are calculated without spin–orbit coupling, which would split Au 5d."], "caution": "Some of these results are doubtful; see the notes after them.", "values": {"filled_shells": {"Y 4d": {"electrons_per_atom": 2.2, "centre_eV": -3.28, "lower_mark_eV": -6.3, "upper_mark_eV": -0.4}, "Au 5d": {"electrons_per_atom": 9.7, "centre_eV": -4.59, "lower_mark_eV": -5.9, "upper_mark_eV": -3.1}}, "states_at_the_fermi_level_per_eV_per_atom": 0.45, "mean_states_per_eV_per_atom_in_ranges_from_the_fermi_level": {"−1.5 to 0 eV": 0.32, "−0.3 to 0 eV": 0.36, "0 to 0.3 eV": 0.45, "0 to 1.5 eV": 0.41}, "shares_at_the_fermi_level_percent": {"Y 4d": 40, "Au 5d": 8, "the rest": 51}, "states_at_the_fermi_level_per_eV_per_atom_of_its_element": {"Y 4d": 0.72, "Au 5d": 0.049}}, "structure": {"cell": {"a": 6.847}, "sites": [["Y", "4a", 0, 0, 0], ["Au", "4b", 0.5, 0.5, 0.5], ["Au", "8c", 0.25, 0.25, 0.25]], "relaxed_in": "r²SCAN", "starting_structure": "a guess, made by putting other elements into another crystal's structure, and relaxing or resizing it with learned potentials"}, "ground_state": {"method": "r²SCAN", "program": "our DFT code", "energy_above_hull_meV_per_atom": 55, "magnetic_order": "none"}, "notes_on_the_results": {"notes": ["Within 1.5 eV of the Fermi level the density of states, per eV and atom and averaged over about 0.1 eV, is highest (0.53) at +0.60 eV. It stays above half of that from −2.68 to +1.43 eV, which reaches beyond those 1.5 eV. Within 1.5 eV of the Fermi level it is lowest (0.25) at the upper end of that range.", "The rest of the states lies in shells that aren't named, such as most elements' outer s, or in no orbital, as between the atoms. At the Fermi level it is so large that the named shells are a poor description. Most metals' empty p shells aren't projected on, so their neighbours' counts and shares take in part of that weight.", "The remaining notes are on the crystal's structure and ground state.", "The crystal lies 55 meV per atom above another structure of this formula, one from the Materials Project in space group Pmmn."]}, "run_times": {"this_property": ["Our DFT code, r²SCAN single point with density of states (4 atoms, 9×9×9 k-mesh, 17×17×17 k-mesh for the density of states): 7 s on 4 vCPUs (AMD EPYC)."]}}